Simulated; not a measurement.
{"formula": "SrBi4S7", "space_group": "Cm", "property": "Raman spectrum", "method": {"name": "harmonic modes at Γ, from force constants by displacements in r²SCAN+rVV10, and Born charges and Raman tensors by perturbation theory in r²SCAN, with Placzek's formula for a powder's areas at 532 nm and 300 K, off resonance", "program": "The DFT code, with our own scripts for the modes, their symmetries and their areas", "known_error": "In our tests on 40 insulators, half of 110 measured Raman lines were met within 1.4%, and nine in ten within 7%; the line of largest area was the one that is measured strongest in 8 of 10 crystals (whose spectra we took from memory), and no efficiency was set against a measured one."}, "notes": ["Strongest means of largest area. Widths aren't calculated, and a narrow line may stand taller.", "Only a few kinds of bond are examined in naming a mode's motion, so it may also stretch others.", "The vibrations are calculated without spin–orbit coupling, which can shift them with such heavy atoms.", "Stability away from Γ wasn't calculated.", "The remaining notes are on the crystal's structure and ground state.", "Without spin–orbit coupling, the gap in r²SCAN+rVV10 of a compound of Pb, Bi or Po can be far wider than the real one, as it is in PbTe and Bi₂Te₃.", "With spin–orbit coupling a gap in r²SCAN+rVV10 is usually too narrow, so it needn't be nearer the real one than the gap without."], "caution": "Some of these results are doubtful; see the notes after them.", "structure": {"cell": {"a": 13.95, "b": 4.025, "c": 11.572, "beta": 102.98}, "sites": [["Sr", "2a", 0, 0, 0], ["Bi", "2a", 0.1485, 0, 0.4674], ["Bi", "2a", 0.2497, 0, 0.8687], ["Bi", "2a", 0.4378, 0, 0.5933], ["Bi", "2a", 0.7695, 0, 0.198], ["S", "2a", 0.0708, 0, 0.6774], ["S", "2a", 0.1468, 0, 0.2313], ["S", "2a", 0.3769, 0, 0.0832], ["S", "2a", 0.5137, 0, 0.4023], ["S", "2a", 0.6483, 0, 0.9776], ["S", "2a", 0.808, 0, 0.4601], ["S", "2a", 0.8453, 0, 0.7809]], "relaxed_in": "r²SCAN+rVV10", "starting_structure": "a calculated one from the Alexandria database"}, "values": {"lines_allowed_by_symmetry": 33, "strongest_line_cm-1": 198, "strongest_line_percent_of_area": 14, "strongest_line_efficiency_1e-9_per_cm_per_sr": 3400, "total_efficiency_1e-9_per_cm_per_sr": 24000, "lines": [{"frequency_cm-1": 9, "symmetry": "A″", "area_percent_of_strongest": null, "kinetic_energy_and_motion": "Bi 84%"}, {"frequency_cm-1": 31, "symmetry": "A′", "area_percent_of_strongest": null, "kinetic_energy_and_motion": "Bi 73%, S 19%"}, {"frequency_cm-1": 42, "symmetry": "A″", "area_percent_of_strongest": null, "kinetic_energy_and_motion": "Bi 96%"}, {"frequency_cm-1": 44, "symmetry": "A″", "area_percent_of_strongest": null, "kinetic_energy_and_motion": "Bi 98%"}, {"frequency_cm-1": 49, "symmetry": "A′", "area_percent_of_strongest": null, "kinetic_energy_and_motion": "Bi 86%"}, {"frequency_cm-1": 59, "symmetry": "A′", "area_percent_of_strongest": 62, "kinetic_energy_and_motion": "Bi 88%"}, {"frequency_cm-1": 69, "symmetry": "A′", "area_percent_of_strongest": 37, "kinetic_energy_and_motion": "Bi 55%, Sr 28%, S 17%"}, {"frequency_cm-1": 71, "symmetry": "A′", "area_percent_of_strongest": 65, "kinetic_energy_and_motion": "Bi 54%, Sr 31%, S 15%"}, {"frequency_cm-1": 72, "symmetry": "A″", "area_percent_of_strongest": 9, "kinetic_energy_and_motion": "Sr 52%, Bi 31%, S 17%"}, {"frequency_cm-1": 92, "symmetry": "A′", "area_percent_of_strongest": 14, "kinetic_energy_and_motion": "Bi 89%"}, {"frequency_cm-1": 94, "symmetry": "A″", "area_percent_of_strongest": 33, "kinetic_energy_and_motion": "S 90%; stretches Bi–S"}, {"frequency_cm-1": 108, "symmetry": "A′", "area_percent_of_strongest": 33, "kinetic_energy_and_motion": "S 68%, Bi 30%; stretches Bi–S"}, {"frequency_cm-1": 110, "symmetry": "A′", "area_percent_of_strongest": 14, "kinetic_energy_and_motion": "Bi 73%, S 22%"}, {"frequency_cm-1": 145, "symmetry": "A′", "area_percent_of_strongest": 13, "kinetic_energy_and_motion": "Sr 63%, Bi 24%"}, {"frequency_cm-1": 145, "symmetry": "A″", "area_percent_of_strongest": 36, "kinetic_energy_and_motion": "S 80%, Sr 16%; stretches Bi–S"}, {"frequency_cm-1": 156, "symmetry": "A′", "area_percent_of_strongest": 23, "kinetic_energy_and_motion": "S 84%; stretches Bi–S"}, {"frequency_cm-1": 164, "symmetry": "A′", "area_percent_of_strongest": 22, "kinetic_energy_and_motion": "S 81%, Bi 15%; stretches Bi–S"}, {"frequency_cm-1": 179, "symmetry": "A″", "area_percent_of_strongest": 12, "kinetic_energy_and_motion": "S 88%; stretches Bi–S"}, {"frequency_cm-1": 188, "symmetry": "A′", "area_percent_of_strongest": 11, "kinetic_energy_and_motion": "S 83%"}, {"frequency_cm-1": 189, "symmetry": "A″", "area_percent_of_strongest": 18, "kinetic_energy_and_motion": "S 99%; stretches Bi–S"}, {"frequency_cm-1": 198, "symmetry": "A′", "area_percent_of_strongest": 100, "kinetic_energy_and_motion": "S 91%; stretches Bi–S"}, {"frequency_cm-1": 212, "symmetry": "A′", "area_percent_of_strongest": 12, "kinetic_energy_and_motion": "S 82%; stretches Bi–S"}, {"frequency_cm-1": 219, "symmetry": "A″", "area_percent_of_strongest": 10, "kinetic_energy_and_motion": "S 98%; stretches Bi–S"}, {"frequency_cm-1": 224, "symmetry": "A″", "area_percent_of_strongest": 5, "kinetic_energy_and_motion": "S 97%; stretches Bi–S"}, {"frequency_cm-1": 230, "symmetry": "A′", "area_percent_of_strongest": 15, "kinetic_energy_and_motion": "S 96%; stretches Bi–S"}, {"frequency_cm-1": 235, "symmetry": "A″", "area_percent_of_strongest": 3, "kinetic_energy_and_motion": "S 95%"}, {"frequency_cm-1": 239, "symmetry": "A′", "area_percent_of_strongest": 31, "kinetic_energy_and_motion": "S 91%"}, {"frequency_cm-1": 243, "symmetry": "A′", "area_percent_of_strongest": 77, "kinetic_energy_and_motion": "S 95%; stretches Bi–S"}, {"frequency_cm-1": 251, "symmetry": "A′", "area_percent_of_strongest": 13, "kinetic_energy_and_motion": "S 96%; stretches Bi–S"}, {"frequency_cm-1": 269, "symmetry": "A′", "area_percent_of_strongest": 12, "kinetic_energy_and_motion": "S 92%; stretches Bi–S"}, {"frequency_cm-1": 272, "symmetry": "A′", "area_percent_of_strongest": 24, "kinetic_energy_and_motion": "S 95%; stretches Bi–S"}, {"frequency_cm-1": 281, "symmetry": "A′", "area_percent_of_strongest": 13, "kinetic_energy_and_motion": "S 95%; stretches Bi–S"}, {"frequency_cm-1": 291, "symmetry": "A′", "area_percent_of_strongest": 10, "kinetic_energy_and_motion": "S 96%; stretches Bi–S"}], "optical_modes_by_where_symmetry_allows_them": {"Raman and infrared": "22A′ + 11A″"}, "mean_electronic_permittivity": 9.86}, "ground_state": {"method": "r²SCAN+rVV10", "program": "dft", "energy_above_hull_meV_per_atom": 36, "magnetic_order": "none"}, "notes_on_the_results": {"notes": ["Its lines under 50 cm⁻¹ aren't counted among the strongest, in the shares or in the efficiencies. They lie close to the laser's own line, and their areas go nearly as the inverse square of an unsure frequency. As calculated, and in percent of the strongest line above 50 cm⁻¹, those areas are 1555 at 9, 163 at 31, 75 at 42, 86 at 44 and 24 at 49 cm⁻¹.", "The line at 243 cm⁻¹ is 77% as strong as the strongest, so the calculation's error could make them change places.", "In the vibration at 198 cm⁻¹, with the largest move of an atom taken as 0.1 Å, the first-order changes of length include −0.05 to +0.11 Å for Bi–S (2.66 to 3.02 Å long, and changing most at 2.71) and −0.05 to +0.09 Å for Sr–S (2.94 to 2.98 Å long, and changing most at 2.94).", "For the three strongest lines above 50 cm⁻¹, the sites with at least 15% of the kinetic energy are: S3 (38%), S5 (18%) and S7 (16%) in the A′ line at 198 cm⁻¹; S4 (46%) and S7 (15%) in the A′ line at 243 cm⁻¹; Bi3 (43%) and Sr (31%) in the A′ line at 71 cm⁻¹. An element's sites are numbered in the structure's order.", "With a least direct gap of only 1.45 eV in r²SCAN+rVV10, the Raman strengths are rough, and in our test a gap of 1.2 eV gave ZnO the wrong strongest line. They grow fast as a gap narrows, so any error in the gap shows in them, and a laser of 2.33 eV that is near the real gap, or above it, gives other strengths, by resonance.", "The lowest frequency is too near zero to tell whether the crystal would distort, since for such a vibration a real one under 20 cm⁻¹ can't be told from an imaginary one.", "The polar mode at 9 cm⁻¹ is so soft that a small error in the forces would move it far.", "Polar modes are given at their transverse frequencies, with only the Raman area that is scattered within about 15 cm⁻¹ of those. Their longitudinal and oblique waves scatter at other frequencies, up to 297 cm⁻¹, and are left out of the lines, the total and the shares.", "The remaining notes are on the crystal's structure and ground state.", "In a separate calculation of its elastic constants at 0 K, a strain lowered the structure's energy, so it came out mechanically unstable. These values are for it undistorted."]}, "run_times": {"this_property": ["r²SCAN+rVV10 finite-difference Γ-point phonons with their ground state, 2 runs (12 atoms): 3.6 min (80 k-points) and 22 min (320 k-points) on 16 vCPUs.", "r²SCAN DFPT permittivity and Born charges with their ground state (12 atoms, 80 k-points, 240-point k-mesh for the density and further k-points of its own for the field's response): 4.9 min on 4 vCPUs (AMD EPYC 9R45).", "r²SCAN DFPT Raman tensors and χ⁽²⁾ with their ground state (12 atoms, 72 k-points, 400-point k-mesh for the density and further k-points of its own for the field's response): 8.7 min on 16 vCPUs (AMD EPYC).", "Together these used 9.5 vCPU-hours."]}}